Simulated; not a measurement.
{"property": "migration barrier, by several methods", "host": "HfSiO4", "host_structure": "zircon-type", "defect": "interstitial Fe", "charge": 3, "unpaired_electrons": 5, "definition": "The highest point of the lowest path that was found on which the guest can travel without end in at least one direction, counted from the defect's lowest form (a form is a relaxed local minimum), at a fixed charge and spin. As for diffusion in equilibrium, the path needn't pass through that form, though a guest that starts there has to get out of it first. The guest may take a host atom's site while that atom stays beside it (within 3.3 Å for the lowest form, unless the path has a lower one, and about 4.7 Å on the way, or 0.3 Å more in the larger cell). It leaves out the energy to form the defect, and any trapping at others. That path is r²SCAN's, for travel along [0 0 1]. A rough first look in r²SCAN tried the charges +3, +2, +1 and 0. This one was taken as the lowest of those over part of the gap. It needn't be the stable one at a given Fermi level.", "in_every_method": "The structures are r²SCAN's, in fixed supercells on the host's r²SCAN lattice, and the other methods' values are at those. A method shares the doubts of those that it builds on. There is no zero-point, thermal or spin–orbit term, and the two functionals have no added dispersion term. The number of unpaired electrons is held. A charged cell has a uniform background, and no correction, which would nearly cancel in a barrier.", "check_against_measurements": "The only measured barriers of interstitials in oxides were of H, Li and He in TiO₂, SnO₂ and In₂O₃. The methods agreed far better with each other than with those. The search can miss a lower form or path, which no later method would mend, and a measured barrier can include trapping or be along a harder direction.", "methods": [{"method": "r²SCAN", "program": "dft", "how": "Plane-wave PAW DFT, on the host's r²SCAN lattice, with the supercell fixed and all atoms free. Forms were relaxed from many starts and joined by climbing-image elastic bands, in r²SCAN at 420 eV, in 96 sites with one mean-value k-point. The search then went on from its low forms and hops in 324 sites with the Γ point. In all it took 200 relaxations and 123 bands in r²SCAN. r²SCAN's barrier is from single points on the deciding structures, at 520 eV with one mean-value k-point. Those runs were made earlier, and aren't among the times below.", "known_error": "It missed 5 measured barriers in oxides by 0.42 eV on average (at worst 1.16 too low).", "barrier_eV": 0.34}, {"method": "HSE06", "program": "dft", "how": "r²SCAN's value, plus the change from r²SCAN to HSE06 in self-consistent single points, in 96 sites at 520 eV with one mean-value k-point.", "known_error": "It missed 5 measured barriers in oxides by 0.44 eV on average (at worst 1.17 too low).", "barrier_eV": 0.4}, {"method": "RPA+ on r²SCAN's orbitals", "program": "dft", "how": "r²SCAN's value, plus the change from r²SCAN to exact exchange with random-phase correlation and a local short-range correction, evaluated once on r²SCAN's orbitals. That is for the whole cell of 96 sites at 500 eV, without the cores' correlation, at the one k-point (½, ½, 0).", "known_error": "It missed 5 measured barriers in oxides by 0.47 eV on average (at worst 1.16 too low). Another k-point moved its change by up to 0.24 eV in a test with a small gap, and by 0.03 or less in four others.", "barrier_eV": 0.4, "each_run_with_its_scf": ["48.5 minutes on 32 vCPUs, with 34 GiB", "46.1 minutes on 32 vCPUs, with 35 GiB"]}, {"method": "RPA+ on HSE06's orbitals", "program": "dft", "how": "HSE06's value, plus the change from HSE06 to exact exchange with random-phase correlation and a local short-range correction, evaluated once on HSE06's orbitals. That is for the whole cell of 96 sites at 500 eV, without the cores' correlation, at the one k-point (½, ½, 0).", "known_error": "It missed 5 measured barriers in oxides by 0.47 eV on average (at worst 1.16 too low). Other k-points moved its change by up to 0.05 eV in five hops in Si and Ge.", "barrier_eV": 0.43, "each_run_with_its_scf": ["56.2 minutes on 60 vCPUs, with 51 GiB", "59.7 minutes on 60 vCPUs, with 51 GiB"]}, {"method": "CCSD(T) embedded in RPA+", "program": "dft", "how": "The value in RPA+ on HSE06's orbitals, plus the change when coupled cluster with singles, doubles and perturbative triples replaces it for 61 electrons on and around 1 Fe and 6 O, in the same cell and at the same k-point. It keeps about 8 to 11 virtual natural orbitals for each occupied one, with an MP2 correction for more. The rest of the crystal stays in RPA+.", "known_error": "It missed 5 measured barriers in oxides by 0.46 eV on average (at worst 1.13 too low). A larger region or more virtual orbitals moved it by up to 0.03 eV in five simple closed-shell hops.", "barrier_eV": 0.45, "each_run_with_its_scf_and_rpa": ["143.4 minutes on 60 vCPUs, with 82 GiB", "124.1 minutes on 60 vCPUs, with 83 GiB"]}], "warnings_in_those_runs": {"correlation_precision": "With these settings, the correlated method runs partly below double precision."}, "structures": {"about": "r²SCAN's places in the smaller cell, in Å, of the atoms near the change, at the minimum and then at the saddle, where like atoms are paired by nearness. The saddle needn't lie beside the minimum, so the arrows needn't show a single hop, and an atom's periodic image may be nearer to the guest than the place that is shown. A star marks CCSD(T)'s region.", "unit_cell_ang": [[6.582, 0.0, 0.0], [0.0, 6.582, 0.0], [0.0, 0.0, 5.971]], "supercell_ang": [[-6.582, 6.582, 5.971], [6.582, -6.582, 5.971], [6.582, 6.582, -5.971]], "atoms": ["Fe* 0.00 0.00 0.00 → -0.03 0.10 -0.75", "O* -0.40 1.60 -1.14 → -0.43 1.85 -1.22", "O* 1.86 -0.31 -0.29 → 1.73 -0.30 -0.27", "O* -1.86 -0.31 0.29 → -1.65 -0.30 0.19", "O* -0.37 -1.36 -1.52 → -0.43 -1.53 -1.68", "O* 0.40 1.60 1.13 → 0.43 1.66 1.06", "O* 0.37 -1.36 1.52 → 0.41 -1.52 1.75", "O 1.68 0.57 -2.62 → 1.53 0.55 -2.55", "Si -1.80 -1.63 -0.76 → -1.81 -1.68 -0.75", "Si 1.80 -1.63 0.76 → 1.70 -1.60 0.79", "Hf 1.84 1.93 -0.83 → 1.88 2.00 -0.75", "Hf -1.84 1.93 0.83 → -1.75 1.90 0.82", "Si -1.65 1.74 -2.24 → -1.73 1.83 -2.28", "Hf 1.73 -1.55 -2.28 → 1.78 -1.62 -2.32", "O -1.67 0.52 -3.30 → -1.65 0.53 -3.24", "O -1.68 0.57 2.62 → -1.65 0.57 2.61", "Hf -1.73 -1.55 2.28 → -1.65 -1.55 2.30", "Si 1.65 1.74 2.24 → 1.62 1.74 2.22", "O -1.77 -2.76 0.36 → -1.75 -2.77 0.39", "O 1.77 -2.76 -0.36 → 1.71 -2.73 -0.36"]}, "run_times": ["r²SCAN single point, in the DFT code, 2 runs (97 atoms): 22 s each on 16 vCPUs (AMD EPYC).", "HSE06 single point, in the DFT code, 2 runs (97 atoms): 121 to 127 s each on 16 vCPUs (AMD EPYC).", "RPA+ single point on r²SCAN's orbitals, in the DFT code, 2 runs (97 atoms): 2,766 to 2,910 s each on 32 vCPUs (AMD EPYC).", "RPA+ single point on HSE06's orbitals, in the DFT code, 2 runs (97 atoms): 3,375 to 3,581 s each on 60 vCPUs (Intel Xeon).", "CCSD(T) within RPA+ single point on HSE06's orbitals, in the DFT code, 2 runs (97 atoms): 7,446 to 8,604 s each on 60 vCPUs (Intel Xeon)."]}